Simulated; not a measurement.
{"guest": "In", "face": "NiAl(100)", "about": "In in place of Ni, from the face inwards. That bears on whether it gathers at the face of a growing film of NiAl, or is buried in it. The face was cut from the crystal with a = 2.88 Å, with Al outermost.", "method": "Plane-wave PAW DFT in VASP 6.6.1, with its usual datasets at 450 eV. rev-vdW-DF2 made the structures, from the proposals of the learned potential PET-MAD. RPBE, BEEF-vdW and r²SCAN+rVV10 are single points on those, with all lengths scaled to each one's own lattice. The face is an ideal one, in a small cell with no other defect, and energies are electronic unless they say otherwise. The slab is Al40Ni32, 11.5 Å thick with its lowest 24 atoms held, in a cell of 0.66 nm² by 25 Å. Its k-mesh is 3×3 for structures and 4×4 shifted for energies, which are extrapolated from a Gaussian smearing of 0.2 eV, and have a dipole correction. The slab's runs have no spin, and each state was tested for a magnet from one start in rev-vdW-DF2. Against rev-vdW-DF2's, lengths are +1.3% in RPBE, +0.7% in BEEF-vdW, -0.7% in r²SCAN+rVV10. The guest is counted from InH3 less 3/2 H2, in the gas, and the atom that it replaces from ferromagnetic solid Ni, which needn't be in equilibrium with this compound.", "search": "One Ni atom was replaced in each of 2 of its planes. At each site, PET-MAD relaxed 32 starts up to 1.5 Å off the site, and DFT the lowest one or two that stayed within 2.4 Å of it and left the other atoms on theirs. Any structure in which whole planes of the film had slid was set aside, even if lower, since these values are for the unfaulted film. The guest may be lower between the atoms, on top of the face, or where a neighbour has filled the site, none of which is sought here, and nor is any barrier.", "known_errors": ["Our check against measurements, mostly quoted ones, had only lone atoms in pure metals, with no halogen and only two on a lattice site. It added the interstitials' zero-point energies. For the deepest H's energy against the enthalpy of solution in the bulk, in 14 cases (H), rev-vdW-DF2 was off by a mean 0.11 eV (24% of their mean size), and by 21% in the changes between them, which met our mark. The first figure is 42% in RPBE, 52% in BEEF-vdW and 23% in r²SCAN+rVV10. For the face's state against the deepest, beside the enthalpy of segregation, in 15 cases (C, S, Si and H), rev-vdW-DF2 was off by a mean 0.29 eV (23% of their mean size), and by 56% in the changes between them, which missed our mark. The first figure is 25% in RPBE, 25% in BEEF-vdW and 30% in r²SCAN+rVV10. Those on a lattice site were off by 0.70 eV (50%) and 0.75 eV (79%), against measurements that we had marked beforehand as weak.", "In random samples, the differences between a case's states and tops moved by a mean 0.01 eV (1% of their mean size) and at most 0.10 eV, in 174 cases, with two more k-points each way in rev-vdW-DF2. Lone atoms' formation energies then moved by a mean 0.01 eV (1% of their mean size) and at most 0.14 eV, in 171 cases. The Bader charges' grid wasn't tested.", "Our DFT code, a second code with its own datasets, differed on the energies between states and tops by a mean 0.02 eV (1% of their mean size) and at most 0.14 eV, in 122 cases, and in r²SCAN+rVV10 by a mean 0.02 eV (1% of their mean size) and at most 0.15 eV, in 122 cases. It didn't repeat the formation energies.", "On lattice sites, a larger slab moved those differences in rev-vdW-DF2 by a mean 0.11 eV (13% of their mean size) and at most 0.53 eV, in 18 cases, and the formation energies by a mean 0.09 eV (5% of their mean size) and at most 0.59 eV, in 20 cases.", "Between the atoms, a larger slab moved those differences in rev-vdW-DF2 by a mean 0.08 eV (4% of their mean size) and at most 0.37 eV, in 9 cases, and the formation energies by a mean 0.05 eV (4% of their mean size) and at most 0.20 eV, in 9 cases.", "With three times the starts, on the same potential, 1 of 119 states and 1 of 15 tops were new or over 0.05 eV lower."], "sites": [{"site_under_the_outermost_atoms_Å": 1.4, "the_guest_lies": "beside or over the vacancy, rather than in it", "formation_energy_eV": {"rev-vdW-DF2": 0.25, "RPBE": 0.55, "BEEF-vdW": 0.34, "r²SCAN+rVV10": 0.49, "range": "0.30 eV, 74% of their mean size", "signs": "agree"}, "energy_over_that_at_4.3_Å_eV": {"rev-vdW-DF2": -0.8, "RPBE": -0.85, "BEEF-vdW": -0.87, "r²SCAN+rVV10": -0.72, "range": "0.15 eV, 19% of their mean size", "signs": "agree"}, "in_rev-vdW-DF2": {"move_off_the_site_Å": 0.99, "height_over_the_clean_face's_outermost_atoms_Å": -0.37, "nearest_neighbours_Å": {"Al": [2.7, 2.7, 2.7, 2.7, 3.16, 3.16, 3.19, 3.2], "Ni": [2.94, 2.95, 2.95, 3.05]}, "bader_charge_e": -0.6, "largest_move_of_a_film_atom_Å": 0.7, "it_and_its_neighbours_Å": "In 0.00 0.00 -0.37; Al 0.05 -2.62 0.27; Al 2.62 -0.05 0.28; Al 0.02 2.61 0.33; Al -2.61 -0.03 0.32; Ni 2.00 1.95 -1.28; Ni -1.96 -2.01 -1.29; Ni -1.98 1.97 -1.32; Ni 2.04 -2.05 -1.34; Al 0.03 1.95 -2.85; Al -1.96 -0.03 -2.85; Al 2.01 -0.03 -2.85; Al 0.03 -2.02 -2.85"}}, {"site_under_the_outermost_atoms_Å": 4.3, "the_guest_lies": "in the site", "formation_energy_eV": {"rev-vdW-DF2": 1.05, "RPBE": 1.4, "BEEF-vdW": 1.21, "r²SCAN+rVV10": 1.21, "range": "0.35 eV, 29% of their mean size", "signs": "agree"}, "in_rev-vdW-DF2": {"move_off_the_site_Å": 0.16, "height_over_the_clean_face's_outermost_atoms_Å": -4.14, "nearest_neighbours_Å": {"Ni": [2.69, 2.85, 2.85, 2.85, 2.85, 2.97], "Al": [2.7, 2.7, 2.7, 2.7, 2.71, 2.71, 2.71, 2.71]}, "bader_charge_e": -0.79, "largest_move_of_a_film_atom_Å": 0.41, "it_and_its_neighbours_Å": "In 0.00 0.00 -4.14; Ni 0.00 0.00 -1.45; Al 0.00 -2.14 -5.78; Al 2.14 0.00 -5.78; Al 0.00 2.14 -5.78; Al -2.14 0.00 -5.78; Al 0.00 2.25 -2.62; Al -2.25 0.00 -2.62; Al 0.00 -2.25 -2.62; Al 2.25 0.00 -2.62; Ni 2.01 -2.01 -4.22; Ni -2.01 2.01 -4.22; Ni -2.01 -2.01 -4.22; Ni 2.01 2.01 -4.22; Ni 0.00 0.00 -7.11"}}], "doubts": ["Some of these results are doubtful; see the notes after them."], "notes_on_the_results": {"doubts": ["The clean slab may be a magnet, as its test with spin gave no usable energy.", "The state at 1.4 Å isn't the lowest that was found. A structure with the guest over 2.4 Å from the site lies 1.98 eV lower, in rev-vdW-DF2 on the structures' mesh, and such structures weren't sought for themselves."]}, "run_times": ["rev-vdW-DF2 single points on a crystal at several volumes in VASP, 2 runs (1 to 2 atoms): 356 to 381 s each on 16 vCPUs (AMD EPYC).", "RPBE single points on a crystal at several volumes in VASP, 2 runs (1 to 2 atoms): 28 to 41 s each on 16 vCPUs (AMD EPYC).", "BEEF-vdW single points on a crystal at several volumes in VASP, 2 runs (1 to 2 atoms): 380 to 385 s each on 16 vCPUs (AMD EPYC).", "r²SCAN+rVV10 single points on a crystal at several volumes in VASP, 2 runs (1 to 2 atoms): 86 to 106 s each on 16 vCPUs (AMD EPYC).", "a search with the learned potential PET-MAD, 3 runs (72 atoms): 48 to 138 s each on 16 vCPUs (AMD EPYC, Intel Xeon).", "rev-vdW-DF2 relaxation of a slab in VASP, with the learned potential PET-MAD choosing the steps, 5 runs (72 atoms): 341 to 754 s each on 16 vCPUs (AMD EPYC, Intel Xeon).", "rev-vdW-DF2 single point on a slab in VASP, with Bader's charges by critic2, 3 runs (72 atoms): 513 to 608 s each on 16 vCPUs (AMD EPYC, Intel Xeon).", "RPBE, BEEF-vdW and r²SCAN+rVV10 single points on a slab in VASP, 3 runs (72 atoms): 2,121 to 3,093 s each on 16 vCPUs (AMD EPYC, Intel Xeon).", "rev-vdW-DF2 test for spin in VASP, 3 runs (72 atoms): 5,121 to 9,078 s each on 16 vCPUs (AMD EPYC, Intel Xeon).", "rev-vdW-DF2 relaxation of a molecule, and its single points in four functionals, in VASP, 2 runs (2 to 4 atoms): 132 to 344 s each on 16 vCPUs (AMD EPYC)."]}